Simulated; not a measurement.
{"formula": "Y6NiGa2", "space_group": "P-62m", "property": "plasma frequency and Fermi velocity", "method": {"name": "r²SCAN", "program": "The DFT code and BoltzTraP2 26.3.1", "known_error": "In our tests on 28 metals, its plasma frequencies missed the measured ones by 13% in the median and were mostly too high, most of all in the magnets Fe and FeSn, at 1.7 and 2.6 times the measured."}, "notes": ["BoltzTraP2 interpolated the bands from 90 irreducible k-points. The sums over the Fermi surface are at 300 K, without spin–orbit coupling. The plasma frequency is Drude's, unscreened. All electrons are taken to have one mean free path λ, which isn't calculated. Correlations that make electrons heavier are left out.", "These are the figures of the magnetic order that is given, and can change much with that order.", "The remaining notes are on the crystal's structure and ground state.", "r²SCAN can give a metal moments that are too large, or that the real one lacks, and can choose the wrong order."], "values": {"plasma_frequency_eV": 2.64, "rms_fermi_velocity_1e5_m_per_s": 3.28, "resistivity_times_mean_free_path_1e-16_ohm_m2": 26.3, "lowest_plasma_frequency_eV": 1.4, "highest_plasma_frequency_eV": 4.12, "resistivity_times_mean_free_path_along_best_axis_1e-16_ohm_m2": 11.6, "resistivity_times_mean_free_path_along_worst_axis_1e-16_ohm_m2": 71.4, "spin_polarisation_of_current_percent": 6}, "structure": {"cell": {"a": 8.434, "c": 3.777}, "sites": [["Y", "3f", 0.4085, 0, 0], ["Y", "3g", 0.7563, 0, 0.5], ["Ni", "1a", 0, 0, 0], ["Ga", "2d", "1/3", "2/3", 0.5]], "relaxed_in": "r²SCAN", "starting_structure": "a calculated one from the Alexandria database"}, "ground_state": {"method": "r²SCAN", "program": "dft", "energy_above_hull_meV_per_atom": 45, "magnetic_order": "ferromagnetic"}, "notes_on_the_results": {"notes": ["The plasma frequency is 1.40 eV in the ab plane and 4.12 along c, with a root mean square of 2.64.", "The resistivity times λ is 71.4 × 10⁻¹⁶ Ω m² in the ab plane and 11.6 along c, with a harmonic mean of 26.3.", "The mean plasma frequency is 1.92 eV for the majority spin and 1.81 eV for the minority spin, which add in squares. In these sums the two spins have 0.50 and 0.14 states per eV and atom, with root-mean-square velocities of 2.70 and 4.85 × 10⁵ m/s. With one relaxation time, the current's spin polarisation is 6%, in favour of the majority spin."]}, "run_times": {"this_property": ["r²SCAN single point with band energies, 3 runs (9 atoms, 468 k-points, spin-polarised): from 25 s (bands at 49 k-points) to 51 s (bands at 320 k-points) on 16 vCPUs (AMD EPYC), summing to 1.8 min.", "BoltzTraP2, band interpolation and Boltzmann transport, 2 runs (9 atoms, 14 bands): 4 s (49 irreducible k-points) and 4 s (90 irreducible k-points) on 4 vCPUs (Intel Xeon).", "Together these used 29 vCPU-minutes."]}}